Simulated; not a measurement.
{"formula": "Sc4RuRh2", "space_group": "R-3m", "property": "electric field gradients and quadrupole couplings", "method": {"name": "r²SCAN", "program": "dft", "known_error": "In our tests on 74 crystals, 83 quadrupole couplings of various elements lay typically 10% from the measured ones, and within 25% four times in five, though small ones can be far off."}, "notes": ["The gradients are for atoms at rest. Vzz is the tensor's principal value of largest size. A coupling is the size of eQVzz/h, for the isotope's tabulated quadrupole moment Q (Stone, IAEA, INDC(NDS)-0833, 2021). A site's number counts its element's sites in the structure's order."], "caution": "Some of these results are doubtful; see the notes after them.", "structure": {"cell": {"a": 4.536, "c": 21.867}, "sites": [["Sc", "6c", 0, 0, 0.1252], ["Sc", "6c", 0, 0, 0.3761], ["Ru", "3a", 0, 0, 0], ["Rh", "6c", 0, 0, 0.2512]], "relaxed_in": "r²SCAN", "starting_structure": "a calculated one from the Alexandria database"}, "values": {"sites": {"Sc1": {"Vzz_1e21_V_per_m2": -2.35, "asymmetry": 0.0, "Vzz_axis": "along c (along its bonds to Rh and Ru)", "isotope": "45Sc", "quadrupole_coupling_size_MHz": 12.5, "highest_NQR_line_MHz": 2.68}, "Sc2": {"Vzz_1e21_V_per_m2": 2.28, "asymmetry": 0.0, "Vzz_axis": "along c (towards a neighbouring Rh)", "isotope": "45Sc", "quadrupole_coupling_size_MHz": 12.1, "highest_NQR_line_MHz": 2.6}, "Ru": {"Vzz_1e21_V_per_m2": 1.74, "asymmetry": 0.0, "isotope": "101Ru", "quadrupole_coupling_size_MHz": 19.3, "highest_NQR_line_MHz": 5.8}, "Rh": {"Vzz_1e21_V_per_m2": 0.43, "asymmetry": 0.0}}}, "ground_state": {"method": "r²SCAN", "program": "dft", "energy_above_hull_meV_per_atom": 83, "magnetic_order": "none"}, "notes_on_the_results": {"notes": ["At Ru and Rh, a coarser mesh of k-points may change the gradient by up to a quarter, or by 0.04 × 10²¹ V/m² where it is small."]}, "run_times": {"this_property": ["r²SCAN single point with electric field gradients (7 atoms, 2,916 k-points): 10 s on 16 vCPUs (AMD EPYC).", "r²SCAN single point with electric field gradients (7 atoms, 1,372 k-points): 11 s on 4 vCPUs (AMD EPYC).", "Together these used 3.4 vCPU-minutes."]}}